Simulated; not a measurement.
{"formula": "CdAl4Sb4S", "space_group": "R3m", "property": "point defect", "of": {"defect": "S on Sb's site", "site": ["Sb", "3a", 0, 0, 0.9475]}, "method": {"name": "HSE06 supercell at one k-point, with the atoms held where r²SCAN+rVV10 left them after a search in PBEsol, and corrected for its size", "program": "VASP 6.6.1, with our DFT code for the band gap and the permittivities, and pydefect 0.10.1 for the correction"}, "notes": ["Charges from +1 to −3 were calculated, in a supercell of 70 atoms whose images lie 11.4 Å apart. There, at one mean-value k-point, away from Γ, VASP relaxed 21 defect structures with PBEsol, and then, with r²SCAN+rVV10, the best at each charge that the defect held. A relaxation stops, often at its first step in the second functional, once it is predicted to gain under 4 meV more in the first or 8 meV in the second, and that gain is counted. One that runs out of steps may have up to 50 meV left. The size correction (after Kumagai and Oba) uses a static permittivity of 11.3. Of three sites it is on the one that is lowest at a charge of +1, by 0.03 and 0.11 eV in PBEsol. Its other charges were started only there, and on another site its levels may differ. Of the four sites that Sb has, only three were calculated.", "Only the nearest neighbours are listed, so longer bonds may be left out.", "A shallow level's depth isn't the hybrid's own, since the model takes its mass and permittivity from the study in r²SCAN.", "The remaining notes are on the crystal's structure and ground state.", "Without spin–orbit coupling, a narrow gap in r²SCAN+rVV10 of a compound of Sb, Te, Hg or Tl can be too wide as well as too narrow.", "With spin–orbit coupling a gap in r²SCAN+rVV10 is usually too narrow, so it needn't be nearer the real one than the gap without."], "values": {"host_band_gap_eV": 1.34, "stable_charges": [1, 0], "further_charges_may_be_stable": true, "transition_levels": [{"charges": "+1/0", "above_valence_band_eV": 1.32, "below_conduction_band_eV": 0.02, "kind": "shallow donor"}]}, "structure": {"cell": {"a": 4.325, "c": 52.529}, "sites": [["Cd", "3a", 0, 0, 0], ["Al", "3a", 0, 0, 0.1961], ["Al", "3a", 0, 0, 0.3936], ["Al", "3a", 0, 0, 0.5973], ["Al", "3a", 0, 0, 0.7948], ["Sb", "3a", 0, 0, 0.1452], ["Sb", "3a", 0, 0, 0.5465], ["Sb", "3a", 0, 0, 0.744], ["Sb", "3a", 0, 0, 0.9475], ["S", "3a", 0, 0, 0.3504]], "relaxed_in": "r²SCAN+rVV10", "starting_structure": "a calculated one, made by putting other elements into a structure from the Materials Project or the Crystallography Open Database and relaxing it with the learned potential PET-OMat"}, "ground_state": {"method": "r²SCAN+rVV10", "program": "our DFT code", "energy_above_hull_meV_per_atom": 16, "magnetic_order": "none"}, "notes_on_the_results": {"notes": ["VASP then ran HSE06 on four of the defect's structures and on the perfect cell, with the atoms held. Those are the states that were stable in r²SCAN or might become so, and the hybrid hasn't tested any other charge. The valence-band top is the perfect cell's highest level, moved by r²SCAN's step from its k-point to the true top, and the gap of 1.3 eV is HSE06's by our DFT code. These values leave out spin–orbit coupling, which narrows the ground state's gap by 0.20 eV.", "As the Fermi level rises through the gap, the defect's charge goes from +1 to 0. (+1/0) is shallow: no deeper state of its electron was found, and a hydrogen-like model with a calculated band mass of 0.2 free-electron masses binds it by roughly 0.022 eV. No negative state was found to be stable in the gap (but no starting structure put a second electron into the first one's distortion).", "Counting from the valence-band top, the study from r²SCAN+rVV10's energies, in the same gap, has (+1/0) at 1.24 eV. That study's energy at a charge of 0 isn't plain r²SCAN's, whose self-interaction tends to spread a carrier. The trapped electron's energy is taken from its orbital, as calculated in the same structure without that carrier. Not all of that study's levels are settled.", "At a charge of +1, it has 3 Al at 2.45 to 2.48 Å and 1 Cd at 2.84 Å, where Sb had 3 Al at 2.65 Å and 1 Cd at 2.76 Å."], "on_the_method": {"known_error": "This sort of defect wasn't checked systematically, but donors' levels deeper than 0.1 eV were 0.3 eV from measured ones on average, and anion vacancies' 0.5 eV."}}, "run_times": {"this_property": ["Our DFT code, r²SCAN single point, 2 runs (10 atoms): 10 s (49 k-points) and 15 s (169 k-points) on 4 vCPUs (AMD EPYC).", "Our DFT code, r²SCAN single point with band energies, 2 runs (10 atoms, 49 k-points): 8 s (bands at 3 k-points) and 13 s (bands at 28 k-points) on 4 vCPUs (AMD EPYC).", "Our DFT code, HSE06 single point (10 atoms, 64 k-points): 55 s on 16 vCPUs (Intel Xeon).", "Our DFT code, r²SCAN single point with band energies (10 atoms, 100 k-points, bands at 4 k-points): 16 s on 4 vCPUs (Intel Xeon Platinum 8124M).", "Our DFT code, r²SCAN DFPT Γ-point phonons, permittivity and Born charges with their ground state (10 atoms, 100 k-points, 200-point k-mesh for the density and further k-points of its own for the field's response): 5.7 min on 4 vCPUs (Intel Xeon 6975P-C).", "pydefect, finite-size charge corrections, 27 runs: 1 to 5 s each on 4 vCPUs, summing to 77 s.", "Its runs, timed or not, include those on the perfect crystal, and the semilocal search for the defect's structures."]}}